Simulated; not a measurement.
{"formula": "LaTiTe3", "space_group": "C2/m", "property": "magnetic ground state among collinear orders", "method": {"name": "r²SCAN+rVV10", "program": "dft", "known_error": "On metals with no moment on V to Ni or in an f shell in our tests, it told rightly whether a magnet has a net moment or is an antiferromagnet in 4 of 7, gave moments to 7 of 18 that have no magnetic order, and made weak magnets' moments several times too large. Its competing phases and elements may have used any of our builds. Put on one zero, their energies agreed within 0.13 meV per atom in nine of ten, but about one magnetic run in fifty ended in another state."}, "notes": ["The moments are spins alone, and a site's is that within a sphere whose radius is about 0.4 of its atom's shortest bond.", "A label such as Te1 counts that element's sites, in the structure's order.", "The values with spin–orbit coupling rest on a further run, with no atom moved and the spins started along c. All the others leave it out.", "The polarisation is averaged over about 0.1 eV.", "r²SCAN+rVV10 can give a metal moments that are too large, or that the real one lacks, and can choose the wrong order."], "caution": "Some of these results are doubtful; see the notes after them.", "values": {"magnetic_order": "ferromagnetic", "kind_of_order_is_decided_in_this_method": false, "net_moment_μB_per_formula_unit": 0.99, "magnetisation_T": 0.077, "site_moments_μB": {"Ti": 0.86, "Te1": -0.06}, "spin_polarisation_at_fermi_level_percent": 77, "with_spin_orbit": {"sizes_of_spin_moments_μB": {"Ti": 0.87}, "net_spin_moment_μB_per_formula_unit": 1.01}, "without_it_on_the_same_k_points": {"sizes_of_spin_moments_μB": {"Ti": 0.86}, "net_spin_moment_μB_per_formula_unit": 1.0}, "list_of_orders": [{"order": "parallel spins", "energy_meV_per_magnetic_atom": 0}, {"order": "spins opposed in none of the Ti–Ti pairs at 3.42 Å, none at 6.87 Å and all at 7.32 Å", "energy_meV_per_magnetic_atom": 1.7}, {"order": "spins opposed in none of the Ti–Ti pairs at 3.42 Å, all at 6.87 Å and none at 7.32 Å", "energy_meV_per_magnetic_atom": 3.3}, {"order": "spins opposed in none of the Ti–Ti pairs at 3.42 Å, all at 6.87 Å and all at 7.32 Å", "energy_meV_per_magnetic_atom": 3.9}, {"order": "spins opposed in all of the Ti–Ti pairs at 3.42 Å, all at 6.87 Å and all at 7.32 Å (0.3 μB on Ti)", "energy_meV_per_magnetic_atom": 139}]}, "structure": {"cell": {"a": 15.88, "b": 4.139, "c": 9.12, "beta": 91.12}, "sites": [["La", "4i", 0.1044, 0, 0.4009], ["Ti", "4i", 0.2975, 0, 0.126], ["Te", "4i", 0.1295, 0, 0.0339], ["Te", "4i", 0.2463, 0, 0.6706], ["Te", "4i", 0.4481, 0, 0.3216]], "relaxed_in": "r²SCAN+rVV10", "starting_structure": "a calculated one from the Alexandria database"}, "ground_state": {"method": "r²SCAN+rVV10", "program": "dft", "energy_above_hull_meV_per_atom": 46}, "notes_on_the_results": {"notes": ["By their coarse meshes of k-points, the list's energies can be several meV off.", "The magnetic order is undecided, since the lowest states are too close to rank with confidence. One of them has opposed spins and no net moment, and the values are for another.", "This is the lowest state found from 12 collinear starts. The list's distances and energies, per Ti, are from rougher runs with fewer k-points, on the structure relaxed from parallel spins. With the full k-points, and relaxed only where that promised a gain, the best other state lies within 0.1 meV per Ti of it. The list leaves out further states, from +32 up."]}}